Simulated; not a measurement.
{"formula": "Zr3SnP", "space_group": "Cmcm", "property": "orbital make-up of the electronic states", "method": {"name": "r²SCAN, with Löwdin's projections of the states", "program": "our DFT code", "known_error": "In our tests on 61 crystals, our DFT code and VASP agreed within 0.05 eV on a centre and 1 point on a share nine times in ten, but another choice of orbitals often changes a share by 10 to 60% of itself, and typically moves a centre by 0.1 eV, or by 0.3 for an early metal's d and 0.7 for a metal's p."}, "notes": ["Our DFT code projects the states on free atoms' orbitals, made orthogonal by Löwdin's method, and our own script averages over energy, so counts and shares are approximate.", "A shell's centre is the mean energy of the middle 80% of its filled states, over all its element's atoms, and its marks are the means around their 10% and 90% points. Its count includes its share of the bonds, so a formally empty shell has one too.", "Energies are from the Fermi level, and states are counted down to −17 eV. A shell may have gaps between its marks, so its centre is a mean and needn't be a level. Weight in a distant band can pull a mark far out, and the centre too.", "Densities of states are of both spins, and are converged to about 5%, except beside narrow peaks and in dips. Those at the Fermi level are averaged over about 0.1 eV, so beside a steep edge they take in its tail.", "The rest of the states lies in shells that aren't named, such as most elements' outer s, or in no orbital, as between the atoms. Most metals' empty p shells aren't projected on, so their neighbours' counts and shares take in part of that weight.", "These states are calculated without spin–orbit coupling, which would split Sn 5p."], "structure": {"cell": {"a": 3.824, "b": 11.635, "c": 9.661}, "sites": [["Zr", "4c", 0, 0.0543, 0.25], ["Zr", "8f", 0, 0.3608, 0.055], ["Sn", "4c", 0, 0.7471, 0.25], ["P", "4a", 0, 0, 0]], "relaxed_in": "r²SCAN", "starting_structure": "a calculated one from the Open Quantum Materials Database"}, "values": {"filled_shells": {"Zr 4d": {"electrons_per_atom": 3.1, "centre_eV": -2.01, "lower_mark_eV": -5.9, "upper_mark_eV": -0.3}, "Sn 5s": {"electrons_per_atom": 1.3, "centre_eV": -7.84, "lower_mark_eV": -8.4, "upper_mark_eV": -5.8}, "Sn 5p": {"electrons_per_atom": 3.1, "centre_eV": -2.49, "lower_mark_eV": -4.4, "upper_mark_eV": -1.2}, "P 3p": {"electrons_per_atom": 3.6, "centre_eV": -4.06, "lower_mark_eV": -5.1, "upper_mark_eV": -2.6}}, "states_at_the_fermi_level_per_eV_per_atom": 0.6, "mean_states_per_eV_per_atom_in_ranges_from_the_fermi_level": {"−1.5 to 0 eV": 0.72, "−0.3 to 0 eV": 0.66, "0 to 0.3 eV": 0.5, "0 to 1.5 eV": 0.53}, "shares_at_the_fermi_level_percent": {"Zr 4d": 86, "Sn 5p": 4, "P 3p": 2, "Sn 5s": 1, "the rest": 6}, "states_at_the_fermi_level_per_eV_per_atom_of_its_element": {"Zr 4d": 0.86, "Sn 5s": 0.016, "Sn 5p": 0.13, "P 3p": 0.067}}, "ground_state": {"method": "r²SCAN", "program": "our DFT code", "energy_above_hull_meV_per_atom": 69, "magnetic_order": "none"}, "notes_on_the_results": {"notes": ["Within 1.5 eV of the Fermi level the density of states, per eV and atom and averaged over about 0.1 eV, is highest (0.87) at −0.65 eV. Within 1.5 eV of the Fermi level it is lowest (0.43) at +0.60 eV."]}, "run_times": {"this_property": ["Our DFT code, r²SCAN single point with density of states (10 atoms, 400 k-points, 2,268-point k-mesh for the density of states): 31 s on 16 vCPUs (AMD EPYC)."]}}